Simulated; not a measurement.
{"formula": "Rh2S3", "space_group": "Pbcn", "property": "an error bar on a formation energy", "method": {"name": "BEEF-vdW's ensemble, starting from the crystal as relaxed in r²SCAN", "program": "VASP 6.6.1", "settings": {"compare": "elements"}, "run_in": "BEEF-vdW", "as_run": ["Energies in BEEF-vdW, by VASP. Each spread is one standard deviation over its ensemble of functionals, with the structures and densities held.", "The crystal was relaxed again in BEEF-vdW, without spin, as its ground state had no moments, and its volume grew by 3.0%."], "by_quantity": ["formation energy: BEEF-vdW, with its ensemble's spread"], "in_general": "The crystal, its elements and competing phases are relaxed in BEEF-vdW, a trained functional with an ensemble of variants (Wellendorff et al., 2012). Of our 124 nonmagnetic compounds, 65% had a measured enthalpy within one spread. BEEF-vdW's formation enthalpies were 0.18 eV per atom too shallow for insulators, 0.12 for carbides, nitrides and borides, and about right for intermetallics. The spread misses errors that all variants share, as in NiO. VASP gives the energies, their parts, forces and stresses, and ASE makes the ensemble's members from the parts. Our own scripts step the structures to their minima, take differences between phases, and work out the members' spread and shares."}, "notes": ["Energies in BEEF-vdW, by VASP. Each spread is one standard deviation over its ensemble of functionals, with the structures and densities held.", "It wasn't set against any competing phase."], "structure": {"cell": {"a": 8.513, "b": 6.005, "c": 6.163}, "sites": [["Rh", "8d", 0.1064, 0.2487, 0.0327], ["S", "4c", 0, 0.548, 0.25], ["S", "8d", 0.1515, 0.1092, 0.3935]], "relaxed_in": "r²SCAN", "starting_structure": "a measured one from the Crystallography Open Database"}, "values": {"formation_energy_in_BEEF-vdW_in_eV_per_atom": -0.445, "spread_of_the_formation_energy_over_BEEF-vdW's_ensemble_in_eV_per_atom": 0.112}, "notes_on_the_results": {"notes": ["The crystal was relaxed again in BEEF-vdW, without spin, as its ground state had no moments, and its volume grew by 3.0%.", "Formation energy: −0.445 eV per atom, with a spread of 0.112, from fcc Rh (space group Fm-3m) and orthorhombic S₈ (space group Fddd)."], "on_the_method": {"uncertainty_of_the_calculation": {"formation energy": "0.11 eV per atom"}}}, "run_times": {"this_calculation": ["VASP, BEEF-vdW single point, 3 runs (20 atoms): from 37 s (3×3×3 k-mesh, light settings) to 2.6 min (64 k-points) on 32 vCPUs, summing to 4.6 min.", "The learned potential PET-OMat, finite-difference Hessian to precondition DFT's relaxation (20 atoms): 9 s on 4 vCPUs (Intel Xeon).", "VASP, BEEF-vdW relaxation (20 atoms, 36 k-points, 3 steps): 4.4 min on 32 vCPUs (AMD EPYC).", "VASP, BEEF-vdW single point with its error ensemble, 2 runs: 2.1 min (20 atoms, 72 k-points) and 2.8 min (32 atoms, 32 k-points) on 32 vCPUs (AMD EPYC).", "VASP, BEEF-vdW single point with its error ensemble (1 atom, 20×20×20 k-mesh): 28 s on 16 vCPUs (AMD EPYC).", "Together these used 7.5 vCPU-hours."]}}